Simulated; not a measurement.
{"formula": "CaNi4SbP2", "space_group": "P4/mmm", "property": "orbital make-up of the electronic states", "method": {"name": "r²SCAN, with Löwdin's projections of the states", "program": "our DFT code", "known_error": "In our tests on 61 crystals, our DFT code and VASP agreed within 0.05 eV on a centre and 1 point on a share nine times in ten, but another choice of orbitals often changes a share by 10 to 60% of itself, and typically moves a centre by 0.1 eV, or by 0.3 for an early metal's d and 0.7 for a metal's p."}, "notes": ["Our DFT code projects the states on free atoms' orbitals, made orthogonal by Löwdin's method, and our own script averages over energy, so counts and shares are approximate.", "A shell's centre is the mean energy of the middle 80% of its filled states, over all its element's atoms, and its marks are the means around their 10% and 90% points. Its count includes its share of the bonds, so a formally empty shell has one too.", "Energies are from the Fermi level, and states are counted down to −12 eV, or −17 for Sb 5s, Sb 5p and P 3p. A shell may have gaps between its marks, so its centre is a mean and needn't be a level. Weight in a distant band can pull a mark far out, and the centre too.", "Densities of states are of both spins, and are converged to about 5%, except beside narrow peaks and in dips. Those at the Fermi level are averaged over about 0.1 eV, so beside a steep edge they take in its tail.", "The rest of the states lies in shells that aren't named, such as most elements' outer s, or in no orbital, as between the atoms. Most metals' empty p shells aren't projected on, so their neighbours' counts and shares take in part of that weight.", "The empty d shell of Ca is projected on for the shares, and not for the counts.", "The d shell of Ca is wide enough to take in part of the neighbours' states, so its weight at the Fermi level can be too high.", "These states are calculated without spin–orbit coupling, which would split Sb 5p."], "structure": {"cell": {"a": 3.926, "c": 7.708}, "sites": [["Ca", "1a", 0, 0, 0], ["Ni", "4i", 0, 0.5, 0.2911], ["Sb", "1b", 0, 0, 0.5], ["P", "2h", 0.5, 0.5, 0.1538]], "relaxed_in": "r²SCAN", "starting_structure": "a calculated one from the Alexandria database"}, "values": {"filled_shells": {"Ni 3d": {"electrons_per_atom": 9.0, "centre_eV": -2.13, "lower_mark_eV": -4.0, "upper_mark_eV": -0.8}, "Sb 5s": {"electrons_per_atom": 1.6, "centre_eV": -10.56, "lower_mark_eV": -11.6, "upper_mark_eV": -6.0}, "Sb 5p": {"electrons_per_atom": 3.7, "centre_eV": -4.35, "lower_mark_eV": -6.4, "upper_mark_eV": -1.7}, "P 3p": {"electrons_per_atom": 4.0, "centre_eV": -4.73, "lower_mark_eV": -6.9, "upper_mark_eV": -1.3}}, "states_at_the_fermi_level_per_eV_per_atom": 0.65, "mean_states_per_eV_per_atom_in_ranges_from_the_fermi_level": {"−1.5 to 0 eV": 0.77, "−0.3 to 0 eV": 0.89, "0 to 0.3 eV": 0.53, "0 to 1.5 eV": 0.35}, "shares_at_the_fermi_level_percent": {"Ni 3d": 62, "P 3p": 14, "Sb 5p": 10, "Ca 3d": 6, "Sb 5s": 1, "the rest": 8}, "states_at_the_fermi_level_per_eV_per_atom_of_its_element": {"Ca 3d": 0.31, "Ni 3d": 0.8, "Sb 5s": 0.042, "Sb 5p": 0.52, "P 3p": 0.36}}, "ground_state": {"method": "r²SCAN", "program": "our DFT code", "energy_above_hull_meV_per_atom": 121, "magnetic_order": "none"}, "notes_on_the_results": {"notes": ["Within 1.5 eV of the Fermi level the density of states, per eV and atom and averaged over about 0.1 eV, is highest (1.70) at the lower end of that range. Within 1.5 eV of the Fermi level it is lowest (0.15) at the upper end of that range."]}, "run_times": {"this_property": ["Our DFT code, r²SCAN single point with density of states, 2 runs (8 atoms, 405 k-points, 2,601-point k-mesh for the density of states): 8 s each on 16 vCPUs (AMD EPYC).", "Of these, the runs added for the analysis of the shells (methods run: r²SCAN) used 2.1 vCPU-minutes.", "Of these, the runs added for the analysis of the Fermi level (methods run: r²SCAN) used 2.1 vCPU-minutes.", "A calculation may also rest on runs that weren't added for it."]}}